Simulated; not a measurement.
{"formula": "Cs2Rb2V2O7", "space_group": "C2/m", "property": "Bader charges", "method": {"name": "r²SCAN, with Bader's analysis of the density", "program": "our DFT code", "known_error": "In our tests on over 100 crystals, our DFT code's and VASP's mean charges of an element differed by 0.01 e in the median, and by about 0.3 e at most, in perchlorates, where our DFT code's match a calculation with all the electrons."}, "notes": ["Sites are numbered by element in the order of the structure's list, and are given only where an element's atoms differ by 0.05 e or more.", "A Bader charge is not an oxidation state: in a salt it's usually smaller, and in an alloy it also counts how the atoms share the space.", "Our own script averages the atoms' charges, and gives any maximum of the density on a bond between two like atoms of a non-metal or metalloid to those atoms.", "The remaining notes are on the crystal's structure and ground state.", "In a chromate or an alkali metal's vanadate, the gap in r²SCAN can be too wide, as four were by 15 to 23% in our tests."], "structure": {"cell": {"a": 10.864, "b": 6.494, "c": 7.719, "beta": 103.21}, "sites": [["Cs", "4i", 0.3263, 0, 0.2964], ["Rb", "2a", 0, 0, 0], ["Rb", "2c", 0, 0, 0.5], ["V", "4i", 0.3703, 0, 0.8033], ["O", "2b", 0, 0.5, 0], ["O", "4i", 0.2272, 0, 0.8525], ["O", "8j", 0.1114, 0.2876, 0.3139]], "relaxed_in": "r²SCAN", "starting_structure": "a calculated one from the Open Quantum Materials Database"}, "values": {"mean_charges_e": {"Cs": 0.87, "Rb": 0.88, "V": 2.21, "O": -1.13}, "charges_of_unlike_sites_e": {"O1": -1.22, "O2": -1.11, "O3": -1.12}, "mean_basin_volumes_Å3": {"Cs": 34.0, "Rb": 26.0, "V": 7.7, "O": 18.5}}, "ground_state": {"method": "r²SCAN", "program": "our DFT code", "energy_above_hull_meV_per_atom": 0, "magnetic_order": "none"}, "run_times": {"this_property": ["Our DFT code, r²SCAN single point with Bader charges (13 atoms, 144 k-points): 39 s on 4 vCPUs (Intel Xeon)."]}}